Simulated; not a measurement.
{"formula": "RbBiVI6", "space_group": "P312", "property": "effective masses", "method": {"name": "r²SCAN+U+rVV10 without spin–orbit coupling or phonons, as the bare bands' conductivity masses, averaged over each edge's carriers at 300 K", "program": "The DFT code and BoltzTraP2 26.3.1"}, "notes": ["A carrier's mass is the harmonic mean over directions.", "The distance to the next band is the least at one k-point, among the states within 0.1 eV of the edge.", "The masses are averaged over magnetic domains.", "Spin–orbit coupling on its heavy atoms can change the masses markedly.", "The moments are held in their order, which a real crystal may have lost at 300 K. Another order, even of nearly the same energy, can halve or double a heavy mass.", "These masses can depend strongly on the U, and with the same U two codes differed by a quarter in one of our tests. Real carriers in such a crystal may hop as small polarons, which are left out.", "The remaining notes are on the crystal's structure and ground state.", "In our tests on five chlorides and bromides, the gap in r²SCAN with a U was up to 1.5 eV too narrow.", "With spin–orbit coupling a gap in r²SCAN+U+rVV10 is usually too narrow, so it needn't be nearer the real one than the gap without.", "r²SCAN+U+rVV10 can choose the wrong magnetic order, or give one to a crystal that really has none."], "caution": "Some of these results are doubtful; see the notes after them.", "structure": {"cell": {"a": 7.684, "c": 7.74}, "sites": [["Rb", "1a", 0, 0, 0], ["Bi", "1d", "1/3", "2/3", 0.5], ["V", "1f", "2/3", "1/3", 0.5], ["I", "6l", 0.3796, 0.0208, 0.2787]], "relaxed_in": "r²SCAN+U+rVV10 (U = 1 eV on V)", "starting_structure": "a calculated one from the Alexandria database"}, "values": {"electron_mass_mₑ": 1.3, "electron_masses_by_direction_mₑ": {"in the ab plane": 1.5, "along c": 1.0}, "electron_density_of_states_mass_mₑ": 2.4, "effective_density_of_conduction_states_at_300_K_per_cm3": 9.1e+19, "distance_to_the_next_conduction_band_of_its_spin_eV": 0.01, "hole_mass_mₑ": 13, "hole_masses_by_direction_mₑ": {"in the ab plane": 10, "along c": 26}, "hole_density_of_states_mass_mₑ": 12, "effective_density_of_valence_states_at_300_K_per_cm3": 1e+21, "distance_to_the_next_valence_band_of_its_spin_eV": 0.0}, "ground_state": {"method": "r²SCAN+U+rVV10", "program": "dft", "energy_above_hull_meV_per_atom": 48, "magnetic_order": "antiferromagnetic", "kind_of_order_is_decided_in_this_method": false}, "notes_on_the_results": {"notes": ["The magnetic cell is twice as large as the crystal's primitive cell. That folds the bands, so the next band can be the same one, brought from another wavevector.", "The remaining notes are on the crystal's structure and ground state.", "The magnetic order is undecided, since the lowest states are too close to rank with confidence. The spins lie 7.7 Å or more apart and hardly couple, so they would be paramagnetic at all but the lowest temperatures.", "The gap depends on the order: in r²SCAN+U+rVV10 and on the same k-points, another state, with a net moment of 3.0 μB per formula unit, has a gap that is 0.11 eV narrower.", "The ground state's band edges weren't searched for again with spin–orbit coupling, so its gap with that may be too wide."], "on_the_method": {"known_error": "We have no test on magnets or on bands as narrow as its holes', whose masses depend strongly on the functional and the U, and whose real carriers often hop as small polarons."}}, "run_times": {"this_property": ["r²SCAN+U+rVV10 single point with band energies, 6 runs (18 atoms, 96 k-points, spin-polarised): from 55 s (bands at 2 k-points) to 9.8 min (bands at 320 k-points) on 16 vCPUs, summing to 30 min.", "BoltzTraP2, band interpolation and Boltzmann transport (18 atoms, 18 bands, 440 irreducible k-points): 5 s on 4 vCPUs (AMD EPYC).", "Together these used 8.1 vCPU-hours."]}}